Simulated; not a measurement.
{"formula": "Tb2Ru3Si5", "space_group": "Ibam", "property": "orbital make-up of the electronic states", "method": {"name": "r²SCAN, with Löwdin's projections of the states", "program": "our DFT code", "known_error": "In our tests on 61 crystals, our DFT code and VASP agreed within 0.05 eV on a centre and 1 point on a share nine times in ten, but another choice of orbitals often changes a share by 10 to 60% of itself, and typically moves a centre by 0.1 eV, or by 0.3 for an early metal's d and 0.7 for a metal's p."}, "notes": ["Our DFT code projects the states on free atoms' orbitals, made orthogonal by Löwdin's method, and our own script averages over energy, so counts and shares are approximate.", "A shell's centre is the mean energy of the middle 80% of its filled states, over all its element's atoms, and its marks are the means around their 10% and 90% points. Its count includes its share of the bonds, so a formally empty shell has one too.", "Energies are from the Fermi level, and states are counted down to −12 eV, or −17 for Tb 5d and Si 3p. A shell may have gaps between its marks, so its centre is a mean and needn't be a level. Weight in a distant band can pull a mark far out, and the centre too.", "Densities of states are of both spins, and are converged to about 5%, except beside narrow peaks and in dips. Those at the Fermi level are averaged over about 0.1 eV, so beside a steep edge they take in its tail.", "The rest of the states lies in shells that aren't named, such as most elements' outer s, or in no orbital, as between the atoms. Most metals' empty p shells aren't projected on, so their neighbours' counts and shares take in part of that weight.", "The d shell of Tb is wide enough to take in part of the neighbours' states, so its weight in the filled states and at the Fermi level can be too high.", "The remaining notes are on the crystal's structure and ground state.", "A real form can lie above another if it is made at high pressure or temperature. DFT can also misrank two forms, as r²SCAN puts rutile above anatase, and hcp Co above bcc.", "Tb is calculated as trivalent, with its 4f electrons held in the core, so their moment and levels are left out. Its PAW file is pslibrary's, regenerated with an added f projector that was set by agreement with VASP."], "values": {"filled_shells": {"Tb 5d": {"electrons_per_atom": 2.3, "centre_eV": -2.96, "lower_mark_eV": -8.0, "upper_mark_eV": -0.6}, "Ru 4d": {"electrons_per_atom": 7.5, "centre_eV": -2.8, "lower_mark_eV": -5.4, "upper_mark_eV": -0.9}, "Si 3p": {"electrons_per_atom": 2.7, "centre_eV": -3.9, "lower_mark_eV": -7.7, "upper_mark_eV": -1.1}}, "states_at_the_fermi_level_per_eV_per_atom": 0.16, "mean_states_per_eV_per_atom_in_ranges_from_the_fermi_level": {"−1.5 to 0 eV": 0.59, "−0.3 to 0 eV": 0.35, "0 to 0.3 eV": 0.19, "0 to 1.5 eV": 0.34}, "shares_at_the_fermi_level_percent": {"Ru 4d": 41, "Si 3p": 29, "Tb 5d": 19, "the rest": 11}, "states_at_the_fermi_level_per_eV_per_atom_of_its_element": {"Tb 5d": 0.15, "Ru 4d": 0.21, "Si 3p": 0.09}}, "structure": {"cell": {"a": 9.604, "b": 12.097, "c": 5.591}, "sites": [["Tb", "8j", 0.2321, 0.3651, 0], ["Ru", "4a", 0, 0, 0.25], ["Ru", "8j", 0.0933, 0.6456, 0], ["Si", "4b", 0.5, 0, 0.25], ["Si", "8g", 0, 0.2086, 0.25], ["Si", "8j", 0.1674, 0.0964, 0]], "relaxed_in": "r²SCAN", "starting_structure": "a calculated one from the Materials Project"}, "ground_state": {"method": "r²SCAN", "program": "our DFT code", "energy_above_hull_meV_per_atom": 10, "magnetic_order_without_4f_moments": "none"}, "notes_on_the_results": {"notes": ["Within 1.5 eV of the Fermi level the density of states, per eV and atom and averaged over about 0.1 eV, is highest (0.91) at −1.35 eV. Within 1.5 eV of the Fermi level it is lowest (0.15) at +0.05 eV.", "The remaining notes are on the crystal's structure and ground state.", "The crystal lies 10 meV per atom above another structure of this formula, one built by analogy with a form of Sm₂Ru₃Si₅, in space group P4/mnc."]}, "run_times": {"this_property": ["Our DFT code, r²SCAN single point with density of states (20 atoms, 8×8×8 k-mesh, 14×14×14 k-mesh for the density of states): 2.0 min on 16 vCPUs (AMD EPYC)."]}}